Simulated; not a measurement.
{"property": "core-level binding energies and their shifts (XPS)", "surface": "hydroxylated monoclinic HfO₂(-111), with 2.3 terminal OH, 2.3 bridging OH and 2.3 H₂O per nm²", "species": "Hhfac (hexafluoroacetylacetone (enol)), after a reaction on the surface. It is split into C5HF6O2 (bonded to the surface's Hf) and H (bonded to the surface's O). Within the adsorbate 1 O–H bond opened.", "structure_from": "r²SCAN+rVV10 in our DFT code relaxed it, after a search with a learned potential. That search was for the whole adsorbate and met this product on the way, so other products may lie lower, and the barrier to it wasn't calculated. In that functional it lies at -1.66 eV from the clean slab and the free adsorbate.", "series": ["Core levels of the products of the adsorption of Hhfac on monoclinic HfO₂(-111), changing how the surface is ended"], "slab": "The slab was cut from the bulk crystal, with 3 trilayers, of which the lowest is held. Water was partly split on it, at places that were sought with the learned potential PET-MAD and ranked in r²SCAN+rVV10. Its back has the same ending, which is held too. Here its cell has 26 H, 86 O, 36 Hf, 5 C and 6 F in all, on 1.31 nm², which makes 0.76 of the added species per nm².", "definition": "A binding energy is the energy that takes one electron out of that atom's core shell, with the other electrons relaxed and the nuclei held, as in the main line of an X-ray photoelectron spectrum (XPS). It counts from the clean face's vacuum level, with the substrate's own lines held where they are on the clean face, as spectra are aligned in practice. A measured spectrum counts from the sample's Fermi level, and so lies several eV lower, so it's the distances between the lines here, the substrate's included, that compare with one. A shift is this line less the other, so that a positive one is a higher binding energy. Its initial-state part is the change in the depth of the shell's Kohn–Sham level without a hole, and its final-state part is the rest, which is negative where the hole is better screened. Satellites, multiplets and vibrations are left out.", "method": "Plane-wave PAW DFT in VASP 6.6.1, in r²SCAN, HSE06 and PBEsol, all on that one structure, with a cutoff of 450 eV, real-space projectors, Gaussian smearing of 0.05 eV, the Γ point, and the Coulomb kernel cut off across the vacuum. The PAW files are H, O, Hf_sv_GW, C and F. Each energy is the difference of two self-consistent total energies, with and without the hole (ΔSCF). The hole is spherical and has no spin, and the rest of the core is frozen. The runs have no spin. The electron leaves the slab. Our own classical correction turns the thin slab, with a hole in every cell, into a thick solid with one hole. It treats the hole as a charge in a layered dielectric (after Komsa and Pasquarello, Phys. Rev. Lett. 110, 095505, 2013), whose permittivity is the slab's own answer to a field in r²SCAN. With a hole the bands' fillings are held, with few or no empty bands, so VASP's warnings of too few bands and of their order are expected. The energy is minimised until a step gains under 3 meV, or for at most 16 steps (twice, if those still gain over 30), in PBEsol from the ground state's orbitals, and then in each other functional from the last one's. That aims at the state which grows out of the ground state, though where the hole pulls an empty level down, electrons can drift into it. Charges are Bader's, from critic2, and count the hole's own. They're only a rough guide to a shift, since a hole makes its atom's basin swell, and the border between two atoms of one element moves easily. So a species' gain of Bader electrons overstates what the hole draws from the slab, most of all where its atom is bonded to the surface. A bond here is a distance within about 0.4 Å of the sum of two covalent radii.", "scale": "The calculation gives only differences, so each functional is made to match one measured line of each element, which no shift depends on: O 1s at 539.9 eV in H2O gas (as given by Ozaki et al., 2016); F 1s at 694.31 eV in HF gas (as given by Beach, 1985); C 1s at 290.84 eV in CH4 gas (as given by Wang and Chong, 2025); Hf 4f7/2 at 14.2 eV from the Fermi level in hafnium (as given by the X-Ray Data Booklet), with HSE06 made to match r²SCAN on HfCl4 gas instead. ", "known_errors": "Our lab check was on OH, water and small molecules on oxides, half of them on TiO₂. r²SCAN missed 14 measured shifts between two lines of one element in one sample by 0.30 eV on average, or 11% of their mean size (HSE06 by 0.31 eV and PBEsol by 0.29 eV), and by 1.1 at most, and had the right sign in 14 of the 14 of 0.2 eV or more. It missed 4 distances between lines of unlike elements by 0.34 eV on average, or 0.16% (HSE06 by 0.26 eV and PBEsol by 0.53 eV), and by 0.5 at most. That met our own marks. It had no case like this one, with such a species on this sort of substrate, so these values' errors may be larger. A transition metal's own line in a compound is less sure: r²SCAN missed 6 measured shifts of Ti, Cr, Fe and Co between gases by 0.45 eV on average, or 18% (HSE06 by 0.30 eV). The scale of Hf is set in a metallic crystal, and carries over to other materials less well. On such scales r²SCAN's binding energies of gases were off from measurements by -0.1 to +0.1 eV for Sn, -1.2 to -0.3 eV for Ti, -1.1 to -0.3 eV for Cr, +0.3 to +0.4 eV for Fe and +0.2 to +0.9 eV for Co (at most 0.3%), and no other element was tested. A distance between such a line and another element's has that error too, and shifts between like compounds should be surer. On the molecules by which we chose the PAW files, r²SCAN's shifts differed on average from those of all-electron PySCF, whose whole core relaxes, by 0.03 eV for O (2%; 8 molecules; 0.05 eV in the final-state part alone), 0.03 eV for F (3%; 8 molecules; 0.01 eV in the final-state part alone), 0.05 eV for C (1%; 10 molecules; 0.03 eV in the final-state part alone) and 0.04 eV for Hf (2%; 3 molecules; 0.25 eV in the final-state part alone). In tests on a few insulators and semiconductors, a line moved by 0.03 eV on average and 0.16 at most with the holes twice as far apart, at the same coverage (21 holes, in PBEsol); by 0.03 eV on average and 0.10 at most with a thicker slab (9 holes, in PBEsol); by 0.01 eV on average and 0.08 at most with a finer k-mesh (15 holes, in PBEsol); by 0.03 eV on average and 0.13 at most with a cutoff of 600 eV and exact projectors (9 holes, in r²SCAN). Between our thin slabs of one compound, the distance of the substrate's own lines from each other varies by up to about 0.4 eV (0.7 in SrTiO₃). No shift of a surface species from a free molecule was checked against measurements, and such a one also has the error of the face's vacuum level. The lines are for this coverage, and include the field of the species in the other cells. In three PBEsol tests outside metals, a quarter of the coverage moved a line by 0.14 to 0.37 eV, or 14 to 27% of the species' change to the vacuum level. A line also depends on its structure: bonds 0.02 Å shorter moved one molecule's Hf 4f by 0.22 eV.", "substrate": {"about": "Its own lines are of a hole on one atom near the clean slab's middle, which is only 5 Å under its outermost atoms, moved by their initial-state shifts to the mean of that element's atoms there.", "binding_energy_eV": {"Hf 4f7/2": {"r²SCAN": 20.85, "HSE06": 20.83, "PBEsol": 20.5}, "O 1s": {"r²SCAN": 534.74, "HSE06": 534.72, "PBEsol": 534.89}}, "standard_deviation_of_those_atoms'_levels_in_r²SCAN_eV": {"Hf": 0.04, "O": 0.27}, "electronic_permittivity_in_the_slab's_middle_in_r²SCAN": 4.5, "change_of_the_vacuum_level_from_the_clean_face's_in_r²SCAN_eV": 0.2}, "lines": [{"line": "O 1s", "atom": "O1", "which_is": "O in C5HF6O2, bonded to C, and to Hf of the surface", "atoms_like_it_with_itself": 1, "bond_lengths_ang": {"C": [1.26], "surface Hf": [2.27]}, "height_over_the_clean_face's_outermost_heavy_atom_ang": 0.4, "binding_energy_eV": {"r²SCAN": 536.99, "HSE06": 536.92, "PBEsol": 537.0}, "shifts": [{"from": "the substrate's own line", "eV": {"r²SCAN": 2.26, "HSE06": 2.19, "PBEsol": 2.11}, "initial-state_part_in_r²SCAN_eV": 1.53, "final-state_part_in_r²SCAN_eV": 0.73}, {"from": "free Hhfac's O bonded to C", "eV": {"r²SCAN": -1.91, "HSE06": -2.0, "PBEsol": -1.95}, "initial-state_part_in_r²SCAN_eV": -0.63, "final-state_part_in_r²SCAN_eV": -1.28}], "in_r²SCAN": {"bader_charge_without_and_with_the_hole_e": [-1.24, -0.74], "species'_gain_of_bader_electrons_with_the_hole": 0.13, "correction_for_the_hole's_images_already_included_eV": 2.84}}, {"line": "F 1s", "atom": "F2", "which_is": "F in C5HF6O2, bonded to C", "atoms_like_it_with_itself": 6, "bond_lengths_ang": {"C": [1.34]}, "height_over_the_clean_face's_outermost_heavy_atom_ang": 4.2, "binding_energy_eV": {"r²SCAN": 693.33, "HSE06": 693.41, "PBEsol": 693.28}, "shifts": [{"from": "free Hhfac's F bonded to C (the mean of 6 such atoms, at 694.49 eV in r²SCAN, which lie from 694.41 to 694.63)", "eV": {"r²SCAN": -1.15, "HSE06": -1.12, "PBEsol": -1.17}, "initial-state_part_in_r²SCAN_eV": -0.36, "final-state_part_in_r²SCAN_eV": -0.79}], "in_r²SCAN": {"bader_charge_without_and_with_the_hole_e": [-0.67, 0.07], "species'_gain_of_bader_electrons_with_the_hole": 0.09, "range_of_the_like_atoms'_initial-state_shifts_from_this_one_eV": [-0.09, 0.21], "correction_for_the_hole's_images_already_included_eV": 3.21}}, {"line": "C 1s", "atom": "C3", "which_is": "C in C5HF6O2, bonded to O and 2 C", "atoms_like_it_with_itself": 2, "bond_lengths_ang": {"O": [1.24], "C": [1.41, 1.54]}, "height_over_the_clean_face's_outermost_heavy_atom_ang": 2.0, "doubt": "Its energy was slow to settle, probably as electrons drifted into a level that the hole pulls down. So every functional's value may include some or all of that transfer, and a measured line may be split, or lie higher. ", "binding_energy_eV": {"r²SCAN": 292.44, "HSE06": 292.76, "PBEsol": 292.34}, "shifts": [{"from": "free Hhfac's C bonded to O and 2 C (the mean of 2 such atoms, at 294.40 eV in r²SCAN, which lie from 294.33 to 294.47)", "eV": {"r²SCAN": -1.95, "HSE06": -1.85, "PBEsol": -1.98}, "initial-state_part_in_r²SCAN_eV": -0.65, "final-state_part_in_r²SCAN_eV": -1.3}], "in_r²SCAN": {"bader_charge_without_and_with_the_hole_e": [0.89, -0.21], "species'_gain_of_bader_electrons_with_the_hole": 0.21, "range_of_the_like_atoms'_initial-state_shifts_from_this_one_eV": [0.0, 0.14], "correction_for_the_hole's_images_already_included_eV": 2.9}}, {"line": "O 1s", "atom": "O4", "which_is": "O in C5HF6O2, bonded to C", "atoms_like_it_with_itself": 1, "bond_lengths_ang": {"C": [1.24]}, "hydrogen_bonds": ["accepted from O, 1.56 Å from the H", "accepted from O, 2.03 Å from the H"], "height_over_the_clean_face's_outermost_heavy_atom_ang": 0.9, "binding_energy_eV": {"r²SCAN": 536.83, "HSE06": 536.8, "PBEsol": 536.85}, "shifts": [{"from": "the substrate's own line", "eV": {"r²SCAN": 2.1, "HSE06": 2.07, "PBEsol": 1.96}, "initial-state_part_in_r²SCAN_eV": 1.4, "final-state_part_in_r²SCAN_eV": 0.7}, {"from": "free Hhfac's O bonded to C", "eV": {"r²SCAN": -2.07, "HSE06": -2.11, "PBEsol": -2.09}, "initial-state_part_in_r²SCAN_eV": -0.76, "final-state_part_in_r²SCAN_eV": -1.31}], "in_r²SCAN": {"bader_charge_without_and_with_the_hole_e": [-1.18, -0.72], "species'_gain_of_bader_electrons_with_the_hole": 0.15, "correction_for_the_hole's_images_already_included_eV": 2.87}}, {"line": "C 1s", "atom": "C5", "which_is": "C in C5HF6O2, bonded to 3 F and C", "atoms_like_it_with_itself": 2, "bond_lengths_ang": {"F": [1.34, 1.34, 1.35], "C": [1.54]}, "height_over_the_clean_face's_outermost_heavy_atom_ang": 3.0, "binding_energy_eV": {"r²SCAN": 297.37, "HSE06": 297.67, "PBEsol": 297.14}, "shifts": [{"from": "free Hhfac's C bonded to 3 F and C (the mean of 2 such atoms, at 298.93 eV in r²SCAN, which lie from 298.76 to 299.11)", "eV": {"HSE06": -1.53, "PBEsol": -1.58}, "initial-state_part_in_r²SCAN_eV": -0.56, "final-state_part_in_r²SCAN_eV": -1.01}], "in_r²SCAN": {"bader_charge_without_and_with_the_hole_e": [1.83, 0.89], "species'_gain_of_bader_electrons_with_the_hole": 0.1, "range_of_the_like_atoms'_initial-state_shifts_from_this_one_eV": [0.0, 0.22], "correction_for_the_hole's_images_already_included_eV": 3.09}}, {"line": "C 1s", "atom": "C6", "which_is": "C in C5HF6O2, bonded to H and 2 C", "atoms_like_it_with_itself": 1, "bond_lengths_ang": {"H": [1.08], "C": [1.39, 1.41]}, "height_over_the_clean_face's_outermost_heavy_atom_ang": 2.3, "binding_energy_eV": {"r²SCAN": 289.77, "HSE06": 289.8, "PBEsol": 289.78}, "shifts": [{"from": "free Hhfac's C bonded to H and 2 C", "eV": {"r²SCAN": -2.01, "HSE06": -2.03, "PBEsol": -2.03}, "initial-state_part_in_r²SCAN_eV": -0.81, "final-state_part_in_r²SCAN_eV": -1.2}], "in_r²SCAN": {"bader_charge_without_and_with_the_hole_e": [0.06, -1.22], "species'_gain_of_bader_electrons_with_the_hole": 0.13, "correction_for_the_hole's_images_already_included_eV": 2.96}}, {"line": "Hf 4f7/2", "atom": "Hf7", "which_is": "surface Hf bonded to 6 O, and to O of the species", "atoms_like_it_with_itself": 1, "bond_lengths_ang": {"O": [2.03, 2.06, 2.13, 2.15, 2.16, 2.36], "species O": [2.27]}, "height_over_the_clean_face's_outermost_heavy_atom_ang": -1.9, "binding_energy_eV": {"r²SCAN": 21.34, "HSE06": 21.36, "PBEsol": 20.95}, "shifts": [{"from": "the substrate's own line", "eV": {"r²SCAN": 0.48, "HSE06": 0.53, "PBEsol": 0.45}, "initial-state_part_in_r²SCAN_eV": 0.37, "final-state_part_in_r²SCAN_eV": 0.11}], "in_r²SCAN": {"bader_charge_without_and_with_the_hole_e": [2.7, 2.85], "correction_for_the_hole's_images_already_included_eV": 2.48}}, {"line": "O 1s", "atom": "O8", "which_is": "surface O bonded to H and 3 Hf", "atoms_like_it_with_itself": 1, "bond_lengths_ang": {"H": [1.0], "Hf": [2.14, 2.25, 2.36]}, "hydrogen_bonds": ["donated to O, 1.56 Å from the H"], "height_over_the_clean_face's_outermost_heavy_atom_ang": -1.4, "binding_energy_eV": {"r²SCAN": 536.36, "HSE06": 536.39, "PBEsol": 536.37}, "shifts": [{"from": "the substrate's own line", "eV": {"r²SCAN": 1.62, "HSE06": 1.66, "PBEsol": 1.49}, "initial-state_part_in_r²SCAN_eV": 0.96, "final-state_part_in_r²SCAN_eV": 0.66}], "in_r²SCAN": {"bader_charge_without_and_with_the_hole_e": [-1.38, -0.86], "correction_for_the_hole's_images_already_included_eV": 2.53}}], "agreement_of_the_functionals": {"shifts_whose_sign_they_agree_on": 10, "shifts_whose_sign_they_disagree_on": 0, "their_mean_span": "0.09 eV, or 5% of the shifts' mean size"}, "clean_face's_top_atoms'_binding_energies_in_r²SCAN_eV": ["O bonded to 2 H and Hf, 0.0 Å deep: 537.98", "Hf bonded to 6 O, 2.1 Å deep: 21.13", "O bonded to H and Hf, 0.3 Å deep: 535.97", "O bonded to H and 2 Hf, 1.0 Å deep: 536.33", "Hf bonded to 7 O, 2.6 Å deep: 21.05", "O bonded to 3 Hf, 1.7 Å deep: 534.41", "O bonded to 4 Hf, 3.0 Å deep: 535.10", "O bonded to 3 Hf, 2.3 Å deep: 534.28"], "structure": {"about": "In Å, with z along the outward normal. The atoms with lines are numbered, and the rest of the species and the slab's nearest atoms follow.", "cell_ang": [[11.87, 0.0, 0.0], [-4.945, 11.033, 0.0], [0.0, 0.0, 26.0]], "atoms": ["O1 0.00 0.00 0.00", "F2 -0.70 3.29 3.80", "C3 -1.00 2.30 1.61", "O4 -1.65 2.38 0.56", "C5 -1.27 3.46 2.60", "C6 -0.06 1.32 1.99", "Hf7 0.36 -0.22 -2.23", "O8 -0.89 1.73 -1.76", "C 0.35 0.27 1.18", "C 1.40 -0.68 1.80", "F 1.47 -0.60 3.13", "F 2.63 -0.39 1.32", "F 1.13 -1.95 1.48", "F -0.77 4.60 2.07", "F -2.58 3.63 2.78", "H 0.36 1.39 2.98", "H -1.08 1.85 -0.79", "H 2.58 -0.71 -0.67", "O 1.35 -1.00 -3.82", "H -3.18 2.96 -0.64", "O 1.55 1.43 -2.49", "H 0.66 -3.16 -0.18", "O -0.62 -2.11 -2.09", "Hf -2.60 1.72 -3.05", "O 2.09 -1.16 -1.36", "O -1.38 -0.04 -3.49", "Hf 0.49 3.30 -2.58", "H -2.01 -1.31 -0.15", "H 3.44 -5.41 -0.05", "O -1.58 3.68 -3.33", "O -3.71 2.54 -1.33", "O 0.47 -4.08 -0.39", "O 1.13 3.34 -0.40", "H 4.10 2.04 -0.09", "H 1.37 -4.56 -0.33", "H 1.36 4.28 -0.26", "O -2.81 -1.39 -0.68", "O 3.33 2.09 -0.66", "O 2.73 -5.24 -0.66", "O 0.47 2.89 -4.58"]}, "run_times": ["the ground state of a slab in VASP, in PBEsol and then r²SCAN and then HSE06, with its answer to a field (159 atoms): 3,542 s on 16 vCPUs (Intel Xeon).", "a core hole of a slab in VASP, in PBEsol and then r²SCAN and then HSE06, 8 runs (159 atoms): 2,325 to 5,004 s each on 16 vCPUs (AMD EPYC, Intel Xeon)."]}